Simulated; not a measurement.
{"formula": "La2Y2In", "space_group": "R-3m", "property": "magnetic ground state among collinear orders", "method": {"name": "r²SCAN", "program": "dft", "known_error": "On metals with no moment on V to Ni or in an f shell in our tests, it told rightly whether a magnet has a net moment or is an antiferromagnet in 4 of 7, gave moments to 7 of 18 that have no magnetic order, and made weak magnets' moments several times too large. Its competing phases and elements may have used any of our builds. Put on one zero, their energies agreed within 0.13 meV per atom in nine of ten, but about one magnetic run in fifty ended in another state."}, "values": {"magnetic_order": "none", "kind_of_order_is_decided_in_this_method": true, "net_moment_μB_per_formula_unit": 0.0}, "structure": {"cell": {"a": 5.675, "c": 17.964}, "sites": [["La", "6c", 0, 0, 0.3951], ["Y", "6c", 0, 0, 0.1796], ["In", "3a", 0, 0, 0]], "relaxed_in": "r²SCAN", "starting_structure": "a calculated one from the Alexandria database"}, "ground_state": {"method": "r²SCAN", "program": "dft", "energy_above_hull_meV_per_atom": 84}, "notes_on_the_results": {"notes": ["No lower state came from starting with parallel or opposed spins."]}}